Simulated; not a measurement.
{"formula": "Mg2FeMoO6", "space_group": "P1", "property": "refractive index and optical absorption", "method": {"name": "r²SCAN+U by independent particles, moved to HSE06's gap, without excitons, local fields, phonons or spin–orbit coupling", "program": "dft", "known_error": "We have no test on magnets, and in our tests on 54 other crystals with direct gaps over 1.2 eV, it missed the refractive index measured below the gap by 3% on average."}, "notes": ["In a magnet one shift for all transitions is crude, and those within an ion's own shell, which colour many such crystals, are missing.", "The onsets share the error of HSE06's gap. In our tests on 44 magnetic insulators of 3d metals, HSE06 missed the measured gap, mostly an edge of absorption, by 0.7 eV on average, and was usually too wide.", "The remaining notes are on the crystal's structure and ground state.", "In our tests on oxides, the gap in r²SCAN with a U missed measured ones by 0.5 eV on average, and was about as often too wide as too narrow.", "r²SCAN+U can choose the wrong magnetic order, or give one to a crystal that really has none."], "caution": "Some of these results are doubtful; see the notes after them.", "values": {"refractive_index_at_long_wavelengths": 2.4, "electronic_permittivity": 5.76, "refractive_index_at_589_nm": 2.14, "refractive_index_at_589_nm_by_polarisation": {"at 46° from b": 1.8, "at 42° from c": 2.18, "at 40° from a": 2.43}, "birefringence_at_long_wavelengths": 0.199, "birefringence_at_589_nm": 0.631, "abbe_number": null, "onset_of_direct_absorption_at_1_per_μm_eV": 1.46, "onset_above_band_gap_eV": 0.09, "onset_of_direct_absorption_at_10_per_μm_eV": 1.72, "direct_absorption_at_589_nm_per_μm": 4.0, "efficiency_of_an_ideal_solar_cell_0.5_μm_thick_by_direct_absorption_percent": 25.2}, "structure": {"cell": {"a": 5.14, "b": 5.152, "c": 5.476, "alpha": 117.19, "beta": 90.99, "gamma": 119.63}, "sites": [["Mg", "1a", 0, 0, 0], ["Mg", "1a", 0.4955, 0.993, 0.4919], ["Fe", "1a", 0.7792, 0.5619, 0.3486], ["Mo", "1a", 0.294, 0.5882, 0.8791], ["O", "1a", 0.1017, 0.7772, 0.1697], ["O", "1a", 0.1915, 0.7581, 0.6842], ["O", "1a", 0.3918, 0.4867, 0.1756], ["O", "1a", 0.5571, 0.4829, 0.6935], ["O", "1a", 0.6753, 0.0599, 0.1626], ["O", "1a", 0.9267, 0.1368, 0.6966]], "relaxed_in": "r²SCAN+U (U = 2.5 eV on Fe and 2.7 eV on Mo)", "starting_structure": "a calculated one from the Alexandria database"}, "ground_state": {"method": "r²SCAN+U", "program": "dft", "energy_above_hull_meV_per_atom": 77, "magnetic_order": "antiferromagnetic"}, "notes_on_the_results": {"notes": ["Every transition is moved up by 0.40 eV, which makes the least direct gap 1.42 eV, as in HSE06. The band gap in HSE06 is 1.37 eV, and without phonons nothing is absorbed between the two.", "The transition across r²SCAN+U's least direct gap is weak: its Kane energy 2|p|²/m is 0.04 eV, as a mean over polarisations. No transition at that point up to 3.0 eV higher has a mean Kane energy of 1 eV.", "Some polarisation reaches 1 per μm at 1.43 eV, and at 1.58 eV all of them do, a spread of 0.15 eV. The first polarisation lies at 58° from c and the last at 36° from b, 90° apart.", "Up to 8 eV, the mean ε₂, smoothed by 0.1 eV, has peaks of 2.9 at 1.8 eV, 5.1 at 3.1 eV and 5.6 at 4.8 eV.", "Light of 589 nm lies above the direct gap, so the index there is the real part of a complex one, which we haven't tested and which can change fast with the wavelength. The mean index rises by 0.5014 from 656 to 486 nm, for an Abbe number of 2.3, which doesn't count, since the crystal absorbs at or near those wavelengths.", "Sunlight (AM1.5G) offers 34.0 mA/cm² above the band gap of 1.37 eV, of which a film 500 nm thick on a mirror, with no reflection at its front, absorbs 25.7 by direct transitions. With only the radiative loss of a perfect absorber with that gap, a film's efficiency would be 25.2%."]}, "run_times": {"this_property": ["HSE06 single point with band energies, 2 runs (20 atoms, 32 k-points, bands at 3 k-points, spin-polarised): 64 to 77 s each on 16 vCPUs (AMD EPYC).", "PBEsol+U single point, 2 runs (20 atoms, 12 k-points, spin-polarised): 11 to 13 s each on 4 vCPUs (AMD EPYC).", "PBEsol+U search for the lowest filling of the orbitals (20 atoms, 12 k-points, spin-polarised, light settings): 75 s on 4 vCPUs (AMD EPYC).", "r²SCAN+U single point with independent-particle optics (20 atoms, 196 k-points, 157 bands, k·p interpolation between the k-points, spin-polarised): 2.3 min on 16 vCPUs (AMD EPYC).", "r²SCAN+U single point with independent-particle optics (20 atoms, 196 k-points, 1 k-point for the optics, 45 empty bands, spin-polarised): 3.4 min on 16 vCPUs (AMD EPYC).", "Together these used 2.2 vCPU-hours."]}}